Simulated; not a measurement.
{"formula": "Eu3OsO7", "space_group": "Cmcm", "property": "relaxed structure and formation energy", "method": {"name": "r²SCAN", "program": "our DFT code", "known_error": "On oxides and halides in our tests, it missed measured formation enthalpies by 0.07 eV per atom and volumes by 1% on average. Its competing phases and elements may have used any of our builds. Put on one zero, their energies agreed within 0.13 meV per atom in nine of ten, but about one magnetic run in fifty ended in another state."}, "notes": ["The values with spin–orbit coupling rest on a further run, with no atom moved and the spins started along c. All the others leave it out. In our tests on six compounds, our DFT code and VASP differed by 0.01 eV per atom on average in the coupling's effect on the formation energy.", "The hull is built from a list of measured and predicted phases of these elements, in the same method. Most of those were relaxed by a learned potential and then loosely by DFT, which in a few left the potential's cell as it was.", "In our tests the cohesive energies of 22 transition metals missed by 0.4 eV per atom on average, and a compound carries its elements' errors in proportion.", "A label such as Eu1 counts that element's sites, in the structure's order.", "The formation energy is relative to distorted bcc Eu (antiferromagnetic in r²SCAN), hcp Os and O₂ molecules.", "Our list of phases has no other structure of this formula, so none was compared.", "r²SCAN can make the volume of a compound of divalent Eu 5% too small. It also binds trivalent Eu too weakly, by about 0.6 eV for each Eu atom beyond its usual error, in our test against measurement.", "The magnetic orders were compared without spin–orbit coupling, which is strong on Os, and can change which is lowest.", "r²SCAN can give a metal moments that are too large, or that the real one lacks, and can choose the wrong order."], "caution": "Some of these results are doubtful; see the notes after them.", "structure": {"cell": {"a": 10.776, "b": 7.33, "c": 7.495}, "sites": [["Eu", "4a", 0, 0, 0], ["Eu", "8g", 0.2288, 0.2971, 0.25], ["Os", "4b", 0, 0.5, 0], ["O", "4c", 0, 0.4285, 0.25], ["O", "8g", 0.1318, 0.0263, 0.25], ["O", "16h", 0.1252, 0.3122, 0.5359]], "relaxed_in": "r²SCAN", "before_relaxation": {"source": "a calculated one from the Materials Project", "space_group": "Cmcm", "cell": {"a": 10.847, "b": 7.348, "c": 7.535}, "sites": [["Eu", "4a", 0, 0, 0], ["Eu", "8g", 0.2272, 0.2998, 0.25], ["Os", "4b", 0, 0.5, 0], ["O", "4c", 0, 0.4161, 0.25], ["O", "8g", 0.1323, 0.0272, 0.25], ["O", "16h", 0.1243, 0.3176, 0.54]]}}, "values": {"formation_energy_eV_per_atom": -2.597, "energy_above_hull_meV_per_atom": 0, "cohesive_energy_eV_per_atom": 5.74, "band_gap_eV": 0.0, "states_at_fermi_level_per_eV_per_atom": 0.67, "unenhanced_sommerfeld_coefficient_mJ_per_K2_per_mol_of_atoms": 1.58, "density_g_per_cm3": 8.51, "volume_Å3_per_atom": 13.45, "magnetic_order": "ferrimagnetic", "kind_of_order_is_decided_in_this_method": false, "net_moment_μB_per_formula_unit": 18.0, "formation_energy_with_spin_orbit_eV_per_atom": -2.616, "band_gap_with_spin_orbit_eV": 0.0, "states_at_fermi_level_with_spin_orbit_per_eV_per_atom": 0.67, "dimensions_of_bonding": 3, "is_polar": false, "nearest_neighbours_Å": {"Os–O": 1.95, "Eu–O": 2.24}, "neighbours": {"Eu1": "8 O (4 at 2.36 and 4 at 2.67 Å) [EuO₈ cube]", "Eu2": "7 O at 2.24 to 2.65 Å [distorted EuO₇ pentagonal bipyramid; 2 more O at 3.47 Å]", "Os": "6 O at 1.95 Å [OsO₆ octahedron, angles 87 to 93°]", "O1": "2 Os at 1.95 Å (149° apart) and 2 Eu at 2.65 Å", "O2": "4 Eu (1 at 2.24, 1 at 2.25 and 2 at 2.36 Å)", "O3": "1 Os at 1.95 Å and 3 Eu (1 at 2.39, 1 at 2.42 and 1 at 2.67 Å)"}, "shortest_distances_of_other_pairs_Å": {"Eu–Os": 3.43, "Eu–Eu": 3.69, "Os–Os": 3.75}, "lowest_mixture_of_other_formulas": [{"formula": "Eu6OsO12", "space_group": "R-3", "share_of_atoms": 0.432, "formation_energy_eV_per_atom": -2.78, "structure_is_by_analogy": true}, {"formula": "Eu2OsO5", "space_group": "I4/m", "share_of_atoms": 0.364, "formation_energy_eV_per_atom": -2.46, "structure_is_by_analogy": true}, {"formula": "Eu2OsO6", "space_group": "P2_12_12_1", "share_of_atoms": 0.204, "formation_energy_eV_per_atom": -2.328, "structure_is_by_analogy": true}], "energy_above_that_mixture_meV_per_atom": -26}, "measured": ["Measured: volume 13.43 Å³/atom (diffraction)."], "notes_on_the_results": {"notes": ["DFT reaches this structure both by itself and after a learned potential has taken the relaxation's first steps. No distortion of lower symmetry was looked for, except any that an order of spins or orbitals brings, so the crystal may be unstable against one.", "The states at the Fermi level are averaged over about 0.1 eV. Its bands overlap so little that this average may be what gives it most of them, so they and the Sommerfeld coefficient are only rough.", "Through its 8 O, Eu1 shares edges with 10 Eu and 2 Os. Through its 7 O, Eu2 shares edges with 6 Eu and 2 Os, and corners with 3 Eu and 2 Os. Through its 6 O, Os shares edges with 6 Eu, and corners with 4 Eu and 2 Os (Os–O–Os 149°).", "The relaxed crystal is itself among the listed phases, one from the Materials Project, and the Materials Project or the COD lists a sample in its space group.", "Its Eu has a moment of about 6 μB, which marks it as trivalent, or nearly so. The real trivalent ion has no moment in its ground state, since its orbital moment, which is left out here, cancels its spin. r²SCAN also puts its one empty majority-spin 4f level at or just above the Fermi level, which closes any real gap or makes it far too narrow.", "The magnetic order is undecided, since the lowest states are too close to rank with confidence.", "In its magnetic order, a distortion shifts atoms by up to 0.02 Å, which is averaged out in the structure that is given. Before that averaging, Eu2 has 7 O at 2.24 to 2.65 Å; half of Os has 6 O (4 at 1.93 and 2 at 1.94 Å) and half has 6 O (2 at 1.95 and 4 at 1.96 Å).", "It has no gap, as the valence and conduction bands overlap, by at least 0.05 eV. r²SCAN puts europium's filled 4f states too high, which often closes a gap, and then makes its magnetic order unreliable. In that functional the crystal's electrons nearly fill whole bands, so the real one may well be a semiconductor."]}, "run_times": {"relaxation_and_ground_state": ["Our DFT code, r²SCAN single point, 2 runs (22 atoms, 36 k-points, spin-polarised): 23 to 26 s each on 4 vCPUs (AMD EPYC).", "Our DFT code, r²SCAN single point, 53 runs (spin-polarised): from 10 s (22 atoms, 90 k-points, light settings) to 63 s (22 atoms, 300 k-points) on 16 vCPUs (AMD EPYC), summing to 22 min.", "Our DFT code, r²SCAN relaxation, 5 runs (spin-polarised): from 19 s (22 atoms, 48 k-points, 4 steps) to 1.7 min (22 atoms, 128 k-points, 12 steps) on 16 vCPUs (AMD EPYC), summing to 4.3 min.", "Our DFT code, r²SCAN single point with band energies, 2 runs (22 atoms, 300 k-points, spin-polarised): 68 s (bands at 62 k-points) and 93 s (bands at 234 k-points) on 16 vCPUs (AMD EPYC).", "Our DFT code, r²SCAN single point with density of states (22 atoms, 64 k-points, 512-point k-mesh for the density of states, spin-polarised): 35 s on 16 vCPUs (AMD EPYC).", "Our DFT code, r²SCAN+SOC single point with density of states (22 atoms, 64 k-points, 512-point k-mesh for the density of states): 1.9 min on 16 vCPUs (AMD EPYC).", "Together these used 8.5 vCPU-hours."]}}